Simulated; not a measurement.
{"formula": "PrPt", "space_group": "Cmcm", "property": "Bader charges", "method": {"name": "r²SCAN, with Bader's analysis of the density", "program": "our DFT code", "known_error": "In our tests on ten compounds of lanthanides with 4f in the core, our DFT code's charge on the lanthanide was 0.03 to 0.08 e higher than VASP's, and no other element's differed by more."}, "notes": ["A Bader charge is not an oxidation state: in a salt it's usually smaller, and in an alloy it also counts how the atoms share the space.", "Our own script averages the atoms' charges, and gives any maximum of the density on a bond between two like atoms of a non-metal or metalloid to those atoms.", "Electrons between the atoms, as in an electride, count as an atom's unless the density has a maximum there.", "The values leave out spin–orbit coupling.", "The remaining notes are on the crystal's structure and ground state.", "Pr is calculated as trivalent, with its 4f electrons held in the core, so their moment and levels are left out. Its PAW file is pslibrary's, regenerated with an added f projector that was set by agreement with VASP.", "The ground state's values with spin–orbit coupling are our DFT code's without it, plus the changes that VASP finds in r²SCAN, since our DFT code can't add it with our PAW files that hold 4f electrons in the core."], "caution": "The crystal's structure or ground state is in some doubt; see the notes after the results.", "structure": {"cell": {"a": 3.955, "b": 10.936, "c": 4.563}, "sites": [["Pr", "4c", 0, 0.137, 0.25], ["Pt", "4c", 0, 0.4126, 0.25]], "relaxed_in": "r²SCAN", "starting_structure": "a calculated one from the Materials Project"}, "values": {"mean_charges_e": {"Pr": 1.56, "Pt": -1.56}, "mean_basin_volumes_Å3": {"Pr": 20.5, "Pt": 28.8}}, "ground_state": {"method": "r²SCAN", "program": "our DFT code", "energy_above_hull_meV_per_atom": 5, "magnetic_order_without_4f_moments": "none"}, "notes_on_the_results": {"notes": ["The remaining notes are on the crystal's structure and ground state.", "The crystal lies 5 meV per atom above another structure of this formula, one from the Materials Project in space group Pnma."]}, "run_times": {"this_property": ["Our DFT code, r²SCAN single point with Bader charges (4 atoms, 2,160 k-points): 22 s on 4 vCPUs (AMD EPYC)."]}}